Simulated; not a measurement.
{"formula": "LaCu2Sn2", "space_group": "I4/mmm", "property": "electric field gradients and quadrupole couplings", "method": {"name": "r²SCAN", "program": "dft", "known_error": "In our tests on 74 crystals, 83 quadrupole couplings of various elements lay typically 10% from the measured ones, and within 25% four times in five, though small ones can be far off."}, "notes": ["The gradients are for atoms at rest. Vzz is the tensor's principal value of largest size. A coupling is the size of eQVzz/h, for the isotope's tabulated quadrupole moment Q (Stone, IAEA, INDC(NDS)-0833, 2021).", "Spin–orbit coupling is left out, which can move the gradients at and beside Sn. In our tests it moved some heavy elements' by next to nothing, and Bi's in Bi₂Se₃ by over half."], "caution": "Some of these results are doubtful; see the notes after them.", "values": {"sites": {"La": {"Vzz_1e21_V_per_m2": 2.16, "asymmetry": 0.0, "isotope": "139La", "quadrupole_coupling_size_MHz": 10.8, "highest_NQR_line_MHz": 2.3}, "Cu": {"Vzz_1e21_V_per_m2": -1.51, "asymmetry": 0.0, "Vzz_axis": "along c", "isotope": "63Cu", "quadrupole_coupling_size_MHz": 8.02, "highest_NQR_line_MHz": 4.01}, "Sn": {"Vzz_1e21_V_per_m2": 12.0, "asymmetry": 0.0}}}, "structure": {"cell": {"a": 4.462, "c": 10.919}, "sites": [["La", "2a", 0, 0, 0], ["Cu", "4d", 0, 0.5, 0.25], ["Sn", "4e", 0, 0, 0.3698]], "relaxed_in": "r²SCAN", "starting_structure": "a guess, made by putting other elements into another crystal's structure, and relaxing or resizing it with learned potentials"}, "ground_state": {"method": "r²SCAN", "program": "dft", "energy_above_hull_meV_per_atom": 19, "magnetic_order": "none"}, "notes_on_the_results": {"notes": ["By Löwdin's projections, Cu's d orbitals hold 9.75 electrons, and dxy + dx²−y² − (dxz + dyz)/2 − dz² is +0.01, with z along the axis of Vzz. These counts move charge from anions to cations, so they compare only between sites with like neighbours, and to about 0.03 electron. A positive imbalance makes Vzz more positive, but uneven p orbitals, which aren't counted, often outweigh it.", "At La and Sn, a coarser mesh of k-points may change the gradient by up to a quarter, or by 0.04 × 10²¹ V/m² where it is small.", "The remaining notes are on the crystal's structure and ground state.", "The crystal lies 19 meV per atom above another structure of this formula, a measured one (COD 1524265) in space group P4/nmm."]}, "run_times": {"this_property": ["r²SCAN single point with electric field gradients, 2 runs (5 atoms): 22 s (1,600 k-points) and 40 s (3,888 k-points) on 4 vCPUs (Intel Xeon).", "r²SCAN single point (5 atoms, 864 k-points): 20 s on 4 vCPUs (Intel Xeon).", "Together these used 5.5 vCPU-minutes."]}}